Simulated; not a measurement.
{"material": "amorphous Y₀.₇Hf₀.₃O₁N₀.₄₃ on 4H-SiC", "family": "amorphous insulators on GaN and silicon carbide", "design": {"channel": "4H-SiC", "host": "Y", "guest": "Hf", "share": 0.3, "nitrogen": 0.3}, "what": "one periodic stack of amorphous Y₀.₇Hf₀.₃O₁N₀.₄₃ and 4H-SiC(0001), with two interfaces", "formula": "Hf12Y28C120H24N20O48Si120", "method": "Quenched from the melt with the learned potential PET-MAD, and partly relaxed in r²SCAN with the channel's inner planes held. The barriers use this stack's line-up, HSE06 edges for the channel, and dielectric-dependent PBE0 edges for the vibrating glass. The channel is two mirrored halves, whose backs are capped with hydrogen and face each other across a gap.", "check_against_measurements": {"summary": "Barriers for holes were compared with 18 photoemission values from three groups, mostly of simple oxides on GaN. A change of insulator within one group's values was 0.63 eV off, against 1.03 eV for predicting no change, but among the metal oxides alone it was hardly better than predicting no change. Barriers for electrons failed the same check (1.6 eV off, no better than no change), and oxynitrides, the interface's own dipole and the other properties are unchecked.", "properties": {"barrier for holes": {"bar": "missed, with an error in a change of 0.63 eV, where 0.5 was allowed and predicting no change gives 1.03", "least_change_taken_as_resolved": "0.65 eV"}}, "failed": {"barrier for electrons": "an error in a change of 1.63 eV, against a bar of 0.50 and 1.60 for predicting no change"}}, "known_limit": "Against 12 measured cases on GaN and SiC, ten of this method's conduction edges were within about 0.8 eV, as often high as low. MgO's was about 3 eV too low, and that of an oxide of Al and Ti 1.5 eV too high. So a change in the barrier for electrons between insulators was no better than predicting none.", "caveats": ["By our own rule, a cell is partly crystallised if its cations' strongest Bragg peak is over half a perfect crystal's. Glassy ones have 0.15 to 0.4 of it, and some lie between.", "The hybrid's gaps of these glasses can miss those of real films by about 2 eV either way. Silica's is 9.9 eV against a measured 8.9 (Afanas'ev and Stesmans, 2000), and MgO's barriers on GaN are 2.3 eV for holes and 0.1 for electrons, against a measured 1.2 and 2.8 (Supardan and colleagues, 2019)."], "quench_ps": 13.8, "partly_crystallised": false, "strongest_bragg_peak_of_the_cations": 0.392, "barriers_ev": {"electrons": 0.539, "holes": 0.266}, "r2scan_gap_at_one_k_point_ev": 0.826, "largest_force_left_ev_angstrom": 0.094, "structure_from_learned_potential": {"lattice_angstrom": [[9.228, 5.328, 0.0], [-9.228, 5.328, 0.0], [0.0, 0.0, 46.469]], "sites_fractional": [["Si", 0.9951, 0.5026, 0.5896], ["Si", 0.1665, 0.8325, 0.5906], ["Si", 0.0032, 0.0108, 0.59], ["Si", 0.1668, 0.3449, 0.5923], ["Si", 0.3336, 0.6688, 0.5856], ["Si", 0.3308, 0.1709, 0.5909], ["Si", 0.4971, 0.5111, 0.5911], ["Si", 0.6646, 0.8404, 0.5903], ["Si", 0.5001, 0.0064, 0.5895], ["Si", 0.6648, 0.3386, 0.582], ["Si", 0.8315, 0.6801, 0.5947], ["Si", 0.8346, 0.1725, 0.5917], ["C", 0.1636, 0.6674, 0.5755], ["C", 0.3318, 0.0035, 0.5769], ["C", 0.1691, 0.1771, 0.5768], ["C", 0.3309, 0.5022, 0.5747], ["C", 0.4992, 0.84, 0.5756], ["C", 0.4975, 0.3387, 0.577], ["C", 0.6671, 0.6743, 0.5772], ["C", 0.8328, 0.0054, 0.5766], ["C", 0.6674, 0.1713, 0.576], ["C", 0.8306, 0.5088, 0.5772], ["C", 0.001, 0.8382, 0.5779], ["C", 0.9981, 0.3375, 0.5767], ["Si", 0.1664, 0.6664, 0.5351], ["Si", 0.3322, 0.0002, 0.536], ["Si", 0.167, 0.1688, 0.5362], ["Si", 0.3326, 0.4999, 0.535], ["Si", 0.4998, 0.8339, 0.5351], ["Si", 0.4986, 0.3342, 0.5352], ["Si", 0.6676, 0.6686, 0.5365], ["Si", 0.8336, 0.0009, 0.5361], ["Si", 0.6672, 0.1668, 0.5349], ["Si", 0.8335, 0.5027, 0.5354], ["Si", 0.9996, 0.8341, 0.5366], ["Si", 0.0002, 0.3336, 0.5361], ["C", 0.1667, 0.5, 0.5221], ["C", 0.3333, 0.8333, 0.5221], ["C", 0.1667, 1.0, 0.5221], ["C", 0.3333, 0.3333, 0.5221], ["C", 0.5, 0.6667, 0.5221], ["C", 0.5, 0.1667, 0.5221], ["C", 0.6667, 0.5, 0.5221], ["C", 0.8333, 0.8333, 0.5221], ["C", 0.6667, 1.0, 0.5221], ["C", 0.8333, 0.3333, 0.5221], ["C", 0.0, 0.6667, 0.5221], ["C", 0.0, 0.1667, 0.5221], ["Si", 0.1667, 0.5, 0.4814], ["Si", 0.3333, 0.8333, 0.4814], ["Si", 0.1667, 1.0, 0.4814], ["Si", 0.3333, 0.3333, 0.4814], ["Si", 0.5, 0.6667, 0.4814], ["Si", 0.5, 0.1667, 0.4814], ["Si", 0.6667, 0.5, 0.4814], ["Si", 0.8333, 0.8333, 0.4814], ["Si", 0.6667, 1.0, 0.4814], ["Si", 0.8333, 0.3333, 0.4814], ["Si", 0.0, 0.6667, 0.4814], ["Si", 0.0, 0.1667, 0.4814], ["C", 0.1667, 0.6667, 0.4678], ["C", 0.3333, 0.0, 0.4678], ["C", 0.1667, 0.1667, 0.4678], ["C", 0.3333, 0.5, 0.4678], ["C", 0.5, 0.8333, 0.4678], ["C", 0.5, 0.3333, 0.4678], ["C", 0.6667, 0.6667, 0.4678], ["C", 0.8333, 0.0, 0.4678], ["C", 0.6667, 0.1667, 0.4678], ["C", 0.8333, 0.5, 0.4678], ["C", 0.0, 0.8333, 0.4678], ["C", 0.0, 0.3333, 0.4678], ["Si", 0.1667, 0.6667, 0.4272], ["Si", 0.3333, 0.0, 0.4272], ["Si", 0.1667, 0.1667, 0.4272], ["Si", 0.3333, 0.5, 0.4272], ["Si", 0.5, 0.8333, 0.4272], ["Si", 0.5, 0.3333, 0.4272], ["Si", 0.6667, 0.6667, 0.4272], ["Si", 0.8333, 0.0, 0.4272], ["Si", 0.6667, 0.1667, 0.4272], ["Si", 0.8333, 0.5, 0.4272], ["Si", 0.0, 0.8333, 0.4272], ["Si", 0.0, 0.3333, 0.4272], ["C", 1.0, 0.5, 0.4138], ["C", 0.1667, 0.8333, 0.4138], ["C", 0.0, 0.0, 0.4138], ["C", 0.1667, 0.3333, 0.4138], ["C", 0.3333, 0.6667, 0.4138], ["C", 0.3333, 0.1667, 0.4138], ["C", 0.5, 0.5, 0.4138], ["C", 0.6667, 0.8333, 0.4138], ["C", 0.5, 1.0, 0.4138], ["C", 0.6667, 0.3333, 0.4138], ["C", 0.8333, 0.6667, 0.4138], ["C", 0.8333, 0.1667, 0.4138], ["Si", 1.0, 0.5, 0.373], ["Si", 0.1667, 0.8333, 0.373], ["Si", 0.0, 0.0, 0.373], ["Si", 0.1667, 0.3333, 0.373], ["Si", 0.3333, 0.6667, 0.373], ["Si", 0.3333, 0.1667, 0.373], ["Si", 0.5, 0.5, 0.373], ["Si", 0.6667, 0.8333, 0.373], ["Si", 0.5, 1.0, 0.373], ["Si", 0.6667, 0.3333, 0.373], ["Si", 0.8333, 0.6667, 0.373], ["Si", 0.8333, 0.1667, 0.373], ["C", 0.1667, 0.6667, 0.3594], ["C", 0.3333, 0.0, 0.3594], ["C", 0.1667, 0.1667, 0.3594], ["C", 0.3333, 0.5, 0.3594], ["C", 0.5, 0.8333, 0.3594], ["C", 0.5, 0.3333, 0.3594], ["C", 0.6667, 0.6667, 0.3594], ["C", 0.8333, 0.0, 0.3594], ["C", 0.6667, 0.1667, 0.3594], ["C", 0.8333, 0.5, 0.3594], ["C", 0.0, 0.8333, 0.3594], ["C", 0.0, 0.3333, 0.3594], ["H", 0.1667, 0.6667, 0.3364], ["H", 0.3333, 0.0, 0.3364], ["H", 0.1667, 0.1667, 0.3364], ["H", 0.3333, 0.5, 0.3364], ["H", 0.5, 0.8333, 0.3364], ["H", 0.5, 0.3333, 0.3364], ["H", 0.6667, 0.6667, 0.3364], ["H", 0.8333, 0.0, 0.3364], ["H", 0.6667, 0.1667, 0.3364], ["H", 0.8333, 0.5, 0.3364], ["H", 0.0, 0.8333, 0.3364], ["H", 0.0, 0.3333, 0.3364], ["Si", 0.0036, 0.4988, 0.0001], ["Si", 0.1695, 0.8325, 0.9993], ["Si", 0.9966, 0.9978, 0.9977], ["Si", 0.1645, 0.33, 0.0036], ["Si", 0.3344, 0.6615, 0.9992], ["Si", 0.3316, 0.1663, 0.9966], ["Si", 0.504, 0.5004, 0.002], ["Si", 0.6675, 0.8306, 0.9998], ["Si", 0.5007, 0.0005, 0.9978], ["Si", 0.6734, 0.3378, 0.9986], ["Si", 0.8387, 0.6667, 0.9997], ["Si", 0.832, 0.1633, 0.9988], ["C", 0.1701, 0.6666, 0.0133], ["C", 0.3349, 0.0015, 0.0123], ["C", 0.1653, 0.1623, 0.013], ["C", 0.3342, 0.4977, 0.0144], ["C", 0.5, 0.8325, 0.0124], ["C", 0.5012, 0.3308, 0.0127], ["C", 0.6703, 0.6668, 0.0142], ["C", 0.8328, 0.9985, 0.0134], ["C", 0.6672, 0.1668, 0.0123], ["C", 0.8371, 0.5005, 0.0138], ["C", 0.0035, 0.8351, 0.0128], ["C", 0.9976, 0.3295, 0.014], ["Si", 0.1674, 0.6672, 0.0539], ["Si", 0.3338, 0.0007, 0.0533], ["Si", 0.1664, 0.1653, 0.0539], ["Si", 0.3332, 0.4997, 0.0548], ["Si", 0.4999, 0.8337, 0.0535], ["Si", 0.5002, 0.3321, 0.0536], ["Si", 0.6678, 0.667, 0.0543], ["Si", 0.8333, 0.9998, 0.0538], ["Si", 0.6665, 0.1665, 0.0534], ["Si", 0.8337, 0.5, 0.054], ["Si", 0.0007, 0.8339, 0.0536], ["Si", 0.999, 0.3322, 0.0545], ["C", 0.1667, 0.5, 0.0676], ["C", 0.3333, 0.8333, 0.0676], ["C", 0.1667, 1.0, 0.0676], ["C", 0.3333, 0.3333, 0.0676], ["C", 0.5, 0.6667, 0.0676], ["C", 0.5, 0.1667, 0.0676], ["C", 0.6667, 0.5, 0.0676], ["C", 0.8333, 0.8333, 0.0676], ["C", 0.6667, 1.0, 0.0676], ["C", 0.8333, 0.3333, 0.0676], ["C", 0.0, 0.6667, 0.0676], ["C", 0.0, 0.1667, 0.0676], ["Si", 0.1667, 0.5, 0.1084], ["Si", 0.3333, 0.8333, 0.1084], ["Si", 0.1667, 1.0, 0.1084], ["Si", 0.3333, 0.3333, 0.1084], ["Si", 0.5, 0.6667, 0.1084], ["Si", 0.5, 0.1667, 0.1084], ["Si", 0.6667, 0.5, 0.1084], ["Si", 0.8333, 0.8333, 0.1084], ["Si", 0.6667, 1.0, 0.1084], ["Si", 0.8333, 0.3333, 0.1084], ["Si", 0.0, 0.6667, 0.1084], ["Si", 0.0, 0.1667, 0.1084], ["C", 0.1667, 0.6667, 0.1219], ["C", 0.3333, 0.0, 0.1219], ["C", 0.1667, 0.1667, 0.1219], ["C", 0.3333, 0.5, 0.1219], ["C", 0.5, 0.8333, 0.1219], ["C", 0.5, 0.3333, 0.1219], ["C", 0.6667, 0.6667, 0.1219], ["C", 0.8333, 0.0, 0.1219], ["C", 0.6667, 0.1667, 0.1219], ["C", 0.8333, 0.5, 0.1219], ["C", 0.0, 0.8333, 0.1219], ["C", 0.0, 0.3333, 0.1219], ["Si", 0.1667, 0.6667, 0.1626], ["Si", 0.3333, 0.0, 0.1626], ["Si", 0.1667, 0.1667, 0.1626], ["Si", 0.3333, 0.5, 0.1626], ["Si", 0.5, 0.8333, 0.1626], ["Si", 0.5, 0.3333, 0.1626], ["Si", 0.6667, 0.6667, 0.1626], ["Si", 0.8333, 0.0, 0.1626], ["Si", 0.6667, 0.1667, 0.1626], ["Si", 0.8333, 0.5, 0.1626], ["Si", 0.0, 0.8333, 0.1626], ["Si", 0.0, 0.3333, 0.1626], ["C", 1.0, 0.5, 0.176], ["C", 0.1667, 0.8333, 0.176], ["C", 0.0, 0.0, 0.176], ["C", 0.1667, 0.3333, 0.176], ["C", 0.3333, 0.6667, 0.176], ["C", 0.3333, 0.1667, 0.176], ["C", 0.5, 0.5, 0.176], ["C", 0.6667, 0.8333, 0.176], ["C", 0.5, 1.0, 0.176], ["C", 0.6667, 0.3333, 0.176], ["C", 0.8333, 0.6667, 0.176], ["C", 0.8333, 0.1667, 0.176], ["Si", 1.0, 0.5, 0.2167], ["Si", 0.1667, 0.8333, 0.2167], ["Si", 0.0, 0.0, 0.2167], ["Si", 0.1667, 0.3333, 0.2167], ["Si", 0.3333, 0.6667, 0.2167], ["Si", 0.3333, 0.1667, 0.2167], ["Si", 0.5, 0.5, 0.2167], ["Si", 0.6667, 0.8333, 0.2167], ["Si", 0.5, 1.0, 0.2167], ["Si", 0.6667, 0.3333, 0.2167], ["Si", 0.8333, 0.6667, 0.2167], ["Si", 0.8333, 0.1667, 0.2167], ["C", 0.1667, 0.6667, 0.2303], ["C", 0.3333, 0.0, 0.2303], ["C", 0.1667, 0.1667, 0.2303], ["C", 0.3333, 0.5, 0.2303], ["C", 0.5, 0.8333, 0.2303], ["C", 0.5, 0.3333, 0.2303], ["C", 0.6667, 0.6667, 0.2303], ["C", 0.8333, 0.0, 0.2303], ["C", 0.6667, 0.1667, 0.2303], ["C", 0.8333, 0.5, 0.2303], ["C", 0.0, 0.8333, 0.2303], ["C", 0.0, 0.3333, 0.2303], ["H", 0.1667, 0.6667, 0.2533], ["H", 0.3333, 0.0, 0.2533], ["H", 0.1667, 0.1667, 0.2533], ["H", 0.3333, 0.5, 0.2533], ["H", 0.5, 0.8333, 0.2533], ["H", 0.5, 0.3333, 0.2533], ["H", 0.6667, 0.6667, 0.2533], ["H", 0.8333, 0.0, 0.2533], ["H", 0.6667, 0.1667, 0.2533], ["H", 0.8333, 0.5, 0.2533], ["H", 0.0, 0.8333, 0.2533], ["H", 0.0, 0.3333, 0.2533], ["Y", 0.4387, 0.2943, 0.7627], ["O", 0.3363, 0.645, 0.9644], ["O", 0.0135, 0.4389, 0.6751], ["Y", 0.611, 0.6792, 0.6586], ["O", 0.3647, 0.5821, 0.8521], ["O", 0.6482, 0.8501, 0.6249], ["O", 0.388, 0.6303, 0.7625], ["O", 0.1779, 0.8336, 0.9637], ["N", 0.6091, 0.7095, 0.7136], ["O", 0.1027, 0.8126, 0.7753], ["Y", 0.5943, 0.7934, 0.8696], ["Y", 0.8212, 0.5134, 0.6578], ["O", 0.9877, 0.5144, 0.624], ["N", 0.3533, 0.3419, 0.724], ["Y", 0.2027, 0.4098, 0.7489], ["O", 0.3485, 0.0069, 0.9086], ["Hf", 0.0834, 0.8189, 0.8211], ["Hf", 0.2277, 0.1283, 0.7119], ["O", 0.3383, 0.1724, 0.6259], ["N", 0.461, 0.8973, 0.6792], ["O", 0.3536, 0.5818, 0.6779], ["O", 0.3871, 0.1591, 0.6845], ["Hf", 0.0326, 0.0544, 0.8635], ["O", 0.8278, 0.1536, 0.9636], ["Y", 0.9674, 0.9012, 0.66], ["Y", 0.8627, 0.3735, 0.7161], ["N", 0.169, 0.4633, 0.7996], ["O", 0.1308, 0.6303, 0.9138], ["N", 0.9338, 0.0893, 0.8987], ["Y", 0.3104, 0.3733, 0.9437], ["N", 0.8257, 0.1723, 0.6281], ["O", 0.1076, 0.0192, 0.8167], ["Y", 0.1758, 0.26, 0.8154], ["N", 0.9873, 0.4068, 0.8702], ["O", 0.2799, 0.8461, 0.825], ["Y", 0.5234, 0.0929, 0.7143], ["O", 0.8129, 0.7798, 0.7925], ["N", 0.6573, 0.6156, 0.8544], ["Y", 0.9986, 0.975, 0.7744], ["O", 0.6327, 0.3176, 0.7321], ["Hf", 0.8543, 0.6534, 0.8687], ["O", 0.788, 0.9319, 0.6736], ["Y", 0.2058, 0.5948, 0.6472], ["O", 0.6731, 0.8269, 0.9647], ["Y", 0.677, 0.6252, 0.9356], ["Y", 0.335, 0.7996, 0.9351], ["Hf", 0.4264, 0.7399, 0.7091], ["N", 0.0249, 0.8573, 0.8657], ["O", 0.185, 0.2125, 0.7708], ["Y", 0.4293, 0.4234, 0.8719], ["O", 0.8157, 0.5746, 0.908], ["O", 0.4928, 0.389, 0.9143], ["Hf", 0.6409, 0.5213, 0.7159], ["O", 0.012, 0.4877, 0.9662], ["O", 0.8433, 0.6655, 0.9651], ["Y", 0.6343, 0.7643, 0.7616], ["O", 0.0154, 0.0328, 0.6243], ["O", 0.1792, 0.8153, 0.6254], ["N", 0.4736, 0.5183, 0.6259], ["N", 0.604, 0.4721, 0.6736], ["Y", 0.4042, 0.9596, 0.8655], ["Hf", 0.8313, 0.1832, 0.8768], ["Y", 0.0652, 0.7734, 0.7242], ["O", 0.4273, 0.4227, 0.8092], ["Y", 0.9002, 0.4495, 0.9276], ["O", 0.2385, 0.2173, 0.8602], ["O", 0.1441, 0.9014, 0.6846], ["O", 0.9866, 0.2848, 0.733], ["O", 0.3297, 0.0626, 0.7418], ["O", 0.0893, 0.1616, 0.6816], ["Hf", 0.8252, 0.9971, 0.9387], ["O", 0.7547, 0.2641, 0.8037], ["Hf", 0.3813, 0.5876, 0.8086], ["O", 0.5028, 0.5082, 0.967], ["Hf", 0.6652, 0.014, 0.6557], ["N", 0.1619, 0.367, 0.629], ["O", 0.5142, 0.0184, 0.6243], ["Y", 0.8596, 0.0553, 0.7172], ["N", 0.7488, 0.1631, 0.6905], ["Y", 0.1479, 0.9731, 0.935], ["O", 0.2244, 0.6955, 0.729], ["O", 0.696, 0.8107, 0.9104], ["Hf", 0.1956, 0.5529, 0.8826], ["Y", 0.9572, 0.4197, 0.8216], ["O", 0.4949, 0.0008, 0.9623], ["O", 0.3893, 0.7769, 0.8881], ["Y", 0.7277, 0.0541, 0.8096], ["Y", 0.5256, 0.1989, 0.933], ["O", 0.5296, 0.8078, 0.8039], ["O", 0.0169, 0.9666, 0.7275], ["N", 0.3207, 0.1708, 0.9595], ["N", 0.8623, 0.5911, 0.7063], ["Y", 0.3252, 0.8122, 0.7712], ["O", 0.7291, 0.2336, 0.908], ["N", 0.9876, 0.9989, 0.9606], ["N", 0.9377, 0.1413, 0.8358], ["N", 0.8315, 0.6934, 0.6316], ["Y", 0.3333, 0.9884, 0.6534], ["Y", 0.3646, 0.3482, 0.6588], ["O", 0.5103, 0.9122, 0.7419], ["O", 0.2749, 0.4476, 0.9027], ["O", 0.6147, 0.5317, 0.7628], ["O", 0.8068, 0.0008, 0.7637], ["Y", 0.7052, 0.5663, 0.8078], ["Hf", 0.9951, 0.2577, 0.6566], ["N", 0.9154, 0.6071, 0.8288], ["O", 0.6859, 0.3494, 0.9635], ["N", 0.6341, 0.0198, 0.8569]]}, "structure_after_r2scan": {"lattice_angstrom": [[9.228, 5.328, 0.0], [-9.228, 5.328, 0.0], [0.0, 0.0, 46.469]], "sites_fractional": [["Si", 0.002, 0.501, 0.5908], ["Si", 0.1621, 0.8367, 0.5901], ["Si", 0.9997, 0.0068, 0.5895], ["Si", 0.1631, 0.3324, 0.5919], ["Si", 0.3342, 0.6679, 0.5819], ["Si", 0.3314, 0.1649, 0.592], ["Si", 0.4912, 0.5084, 0.5939], ["Si", 0.6672, 0.8344, 0.5896], ["Si", 0.4998, 0.0023, 0.5893], ["Si", 0.6641, 0.3353, 0.5832], ["Si", 0.8302, 0.6709, 0.5944], ["Si", 0.8316, 0.1672, 0.5918], ["C", 0.166, 0.67, 0.5764], ["C", 0.3324, 0.0006, 0.5766], ["C", 0.1692, 0.1702, 0.5766], ["C", 0.3277, 0.498, 0.5754], ["C", 0.5008, 0.8362, 0.5755], ["C", 0.4966, 0.3376, 0.5785], ["C", 0.664, 0.6662, 0.5776], ["C", 0.8314, 0.0023, 0.5759], ["C", 0.6656, 0.1684, 0.576], ["C", 0.8341, 0.5038, 0.5781], ["C", 0.996, 0.8349, 0.5771], ["C", 0.9979, 0.3338, 0.577], ["Si", 0.1665, 0.6669, 0.535], ["Si", 0.3325, 0.0002, 0.536], ["Si", 0.167, 0.1671, 0.5362], ["Si", 0.3322, 0.4987, 0.535], ["Si", 0.5004, 0.8338, 0.5346], ["Si", 0.4989, 0.3344, 0.536], ["Si", 0.6669, 0.6666, 0.5368], ["Si", 0.8337, 0.0004, 0.5359], ["Si", 0.6669, 0.1667, 0.5351], ["Si", 0.8335, 0.5008, 0.5357], ["Si", 0.9984, 0.8339, 0.5364], ["Si", 0.9996, 0.3325, 0.5364], ["C", 0.1667, 0.5, 0.5221], ["C", 0.3333, 0.8333, 0.5221], ["C", 0.1667, 1.0, 0.5221], ["C", 0.3333, 0.3333, 0.5221], ["C", 0.5, 0.6667, 0.5221], ["C", 0.5, 0.1667, 0.5221], ["C", 0.6667, 0.5, 0.5221], ["C", 0.8333, 0.8333, 0.5221], ["C", 0.6667, 1.0, 0.5221], ["C", 0.8333, 0.3333, 0.5221], ["C", 0.0, 0.6667, 0.5221], ["C", 0.0, 0.1667, 0.5221], ["Si", 0.1667, 0.5, 0.4814], ["Si", 0.3333, 0.8333, 0.4814], ["Si", 0.1667, 1.0, 0.4814], ["Si", 0.3333, 0.3333, 0.4814], ["Si", 0.5, 0.6667, 0.4814], ["Si", 0.5, 0.1667, 0.4814], ["Si", 0.6667, 0.5, 0.4814], ["Si", 0.8333, 0.8333, 0.4814], ["Si", 0.6667, 1.0, 0.4814], ["Si", 0.8333, 0.3333, 0.4814], ["Si", 0.0, 0.6667, 0.4814], ["Si", 0.0, 0.1667, 0.4814], ["C", 0.1667, 0.6667, 0.4678], ["C", 0.3333, 0.0, 0.4678], ["C", 0.1667, 0.1667, 0.4678], ["C", 0.3333, 0.5, 0.4678], ["C", 0.5, 0.8333, 0.4678], ["C", 0.5, 0.3333, 0.4678], ["C", 0.6667, 0.6667, 0.4678], ["C", 0.8333, 0.0, 0.4678], ["C", 0.6667, 0.1667, 0.4678], ["C", 0.8333, 0.5, 0.4678], ["C", 0.0, 0.8333, 0.4678], ["C", 0.0, 0.3333, 0.4678], ["Si", 0.1667, 0.6667, 0.4272], ["Si", 0.3333, 0.0, 0.4272], ["Si", 0.1667, 0.1667, 0.4272], ["Si", 0.3333, 0.5, 0.4272], ["Si", 0.5, 0.8333, 0.4272], ["Si", 0.5, 0.3333, 0.4272], ["Si", 0.6667, 0.6667, 0.4272], ["Si", 0.8333, 0.0, 0.4272], ["Si", 0.6667, 0.1667, 0.4272], ["Si", 0.8333, 0.5, 0.4272], ["Si", 0.0, 0.8333, 0.4272], ["Si", 0.0, 0.3333, 0.4272], ["C", 1.0, 0.5, 0.4138], ["C", 0.1667, 0.8333, 0.4138], ["C", 0.0, 0.0, 0.4138], ["C", 0.1667, 0.3333, 0.4138], ["C", 0.3333, 0.6667, 0.4138], ["C", 0.3333, 0.1667, 0.4138], ["C", 0.5, 0.5, 0.4138], ["C", 0.6667, 0.8333, 0.4138], ["C", 0.5, 1.0, 0.4138], ["C", 0.6667, 0.3333, 0.4138], ["C", 0.8333, 0.6667, 0.4138], ["C", 0.8333, 0.1667, 0.4138], ["Si", 1.0, 0.5, 0.373], ["Si", 0.1667, 0.8333, 0.373], ["Si", 0.0, 0.0, 0.373], ["Si", 0.1667, 0.3333, 0.373], ["Si", 0.3333, 0.6667, 0.373], ["Si", 0.3333, 0.1667, 0.373], ["Si", 0.5, 0.5, 0.373], ["Si", 0.6667, 0.8333, 0.373], ["Si", 0.5, 1.0, 0.373], ["Si", 0.6667, 0.3333, 0.373], ["Si", 0.8333, 0.6667, 0.373], ["Si", 0.8333, 0.1667, 0.373], ["C", 0.1667, 0.6667, 0.3594], ["C", 0.3333, 0.0, 0.3594], ["C", 0.1667, 0.1667, 0.3594], ["C", 0.3333, 0.5, 0.3594], ["C", 0.5, 0.8333, 0.3594], ["C", 0.5, 0.3333, 0.3594], ["C", 0.6667, 0.6667, 0.3594], ["C", 0.8333, 0.0, 0.3594], ["C", 0.6667, 0.1667, 0.3594], ["C", 0.8333, 0.5, 0.3594], ["C", 0.0, 0.8333, 0.3594], ["C", 0.0, 0.3333, 0.3594], ["H", 0.1667, 0.6667, 0.3364], ["H", 0.3333, 0.0, 0.3364], ["H", 0.1667, 0.1667, 0.3364], ["H", 0.3333, 0.5, 0.3364], ["H", 0.5, 0.8333, 0.3364], ["H", 0.5, 0.3333, 0.3364], ["H", 0.6667, 0.6667, 0.3364], ["H", 0.8333, 0.0, 0.3364], ["H", 0.6667, 0.1667, 0.3364], ["H", 0.8333, 0.5, 0.3364], ["H", 0.0, 0.8333, 0.3364], ["H", 0.0, 0.3333, 0.3364], ["Si", 0.0021, 0.4992, 0.0001], ["Si", 0.1682, 0.8296, 0.9992], ["Si", 0.9953, 0.995, 0.9977], ["Si", 0.1649, 0.3301, 0.0087], ["Si", 0.3334, 0.6607, 0.9999], ["Si", 0.3343, 0.1626, 0.9967], ["Si", 0.506, 0.4994, 0.0011], ["Si", 0.6662, 0.8315, 0.0001], ["Si", 0.4992, 0.9953, 0.9981], ["Si", 0.6722, 0.3347, 0.998], ["Si", 0.8377, 0.6666, 0.9998], ["Si", 0.8335, 0.1616, 0.9982], ["C", 0.1687, 0.6647, 0.0135], ["C", 0.3342, 0.9983, 0.0124], ["C", 0.1664, 0.1624, 0.0121], ["C", 0.3354, 0.4961, 0.0143], ["C", 0.4988, 0.83, 0.0132], ["C", 0.5015, 0.3296, 0.0124], ["C", 0.6692, 0.6664, 0.0138], ["C", 0.8337, 0.9983, 0.0135], ["C", 0.6678, 0.1646, 0.0116], ["C", 0.8352, 0.4988, 0.0135], ["C", 0.0036, 0.834, 0.0129], ["C", 0.9977, 0.3294, 0.0139], ["Si", 0.167, 0.6674, 0.0539], ["Si", 0.334, 0.0001, 0.0532], ["Si", 0.1665, 0.165, 0.0544], ["Si", 0.3342, 0.5001, 0.0553], ["Si", 0.4995, 0.8335, 0.0537], ["Si", 0.5008, 0.3319, 0.0533], ["Si", 0.6677, 0.6667, 0.054], ["Si", 0.833, 0.9994, 0.0537], ["Si", 0.6665, 0.1658, 0.053], ["Si", 0.8333, 0.4999, 0.0538], ["Si", 0.0003, 0.8334, 0.0535], ["Si", 0.9982, 0.3322, 0.0549], ["C", 0.1667, 0.5, 0.0676], ["C", 0.3333, 0.8333, 0.0676], ["C", 0.1667, 1.0, 0.0676], ["C", 0.3333, 0.3333, 0.0676], ["C", 0.5, 0.6667, 0.0676], ["C", 0.5, 0.1667, 0.0676], ["C", 0.6667, 0.5, 0.0676], ["C", 0.8333, 0.8333, 0.0676], ["C", 0.6667, 1.0, 0.0676], ["C", 0.8333, 0.3333, 0.0676], ["C", 0.0, 0.6667, 0.0676], ["C", 0.0, 0.1667, 0.0676], ["Si", 0.1667, 0.5, 0.1084], ["Si", 0.3333, 0.8333, 0.1084], ["Si", 0.1667, 1.0, 0.1084], ["Si", 0.3333, 0.3333, 0.1084], ["Si", 0.5, 0.6667, 0.1084], ["Si", 0.5, 0.1667, 0.1084], ["Si", 0.6667, 0.5, 0.1084], ["Si", 0.8333, 0.8333, 0.1084], ["Si", 0.6667, 1.0, 0.1084], ["Si", 0.8333, 0.3333, 0.1084], ["Si", 0.0, 0.6667, 0.1084], ["Si", 0.0, 0.1667, 0.1084], ["C", 0.1667, 0.6667, 0.1219], ["C", 0.3333, 0.0, 0.1219], ["C", 0.1667, 0.1667, 0.1219], ["C", 0.3333, 0.5, 0.1219], ["C", 0.5, 0.8333, 0.1219], ["C", 0.5, 0.3333, 0.1219], ["C", 0.6667, 0.6667, 0.1219], ["C", 0.8333, 0.0, 0.1219], ["C", 0.6667, 0.1667, 0.1219], ["C", 0.8333, 0.5, 0.1219], ["C", 0.0, 0.8333, 0.1219], ["C", 0.0, 0.3333, 0.1219], ["Si", 0.1667, 0.6667, 0.1626], ["Si", 0.3333, 0.0, 0.1626], ["Si", 0.1667, 0.1667, 0.1626], ["Si", 0.3333, 0.5, 0.1626], ["Si", 0.5, 0.8333, 0.1626], ["Si", 0.5, 0.3333, 0.1626], ["Si", 0.6667, 0.6667, 0.1626], ["Si", 0.8333, 0.0, 0.1626], ["Si", 0.6667, 0.1667, 0.1626], ["Si", 0.8333, 0.5, 0.1626], ["Si", 0.0, 0.8333, 0.1626], ["Si", 0.0, 0.3333, 0.1626], ["C", 1.0, 0.5, 0.176], ["C", 0.1667, 0.8333, 0.176], ["C", 0.0, 0.0, 0.176], ["C", 0.1667, 0.3333, 0.176], ["C", 0.3333, 0.6667, 0.176], ["C", 0.3333, 0.1667, 0.176], ["C", 0.5, 0.5, 0.176], ["C", 0.6667, 0.8333, 0.176], ["C", 0.5, 1.0, 0.176], ["C", 0.6667, 0.3333, 0.176], ["C", 0.8333, 0.6667, 0.176], ["C", 0.8333, 0.1667, 0.176], ["Si", 1.0, 0.5, 0.2167], ["Si", 0.1667, 0.8333, 0.2167], ["Si", 0.0, 0.0, 0.2167], ["Si", 0.1667, 0.3333, 0.2167], ["Si", 0.3333, 0.6667, 0.2167], ["Si", 0.3333, 0.1667, 0.2167], ["Si", 0.5, 0.5, 0.2167], ["Si", 0.6667, 0.8333, 0.2167], ["Si", 0.5, 1.0, 0.2167], ["Si", 0.6667, 0.3333, 0.2167], ["Si", 0.8333, 0.6667, 0.2167], ["Si", 0.8333, 0.1667, 0.2167], ["C", 0.1667, 0.6667, 0.2303], ["C", 0.3333, 0.0, 0.2303], ["C", 0.1667, 0.1667, 0.2303], ["C", 0.3333, 0.5, 0.2303], ["C", 0.5, 0.8333, 0.2303], ["C", 0.5, 0.3333, 0.2303], ["C", 0.6667, 0.6667, 0.2303], ["C", 0.8333, 0.0, 0.2303], ["C", 0.6667, 0.1667, 0.2303], ["C", 0.8333, 0.5, 0.2303], ["C", 0.0, 0.8333, 0.2303], ["C", 0.0, 0.3333, 0.2303], ["H", 0.1667, 0.6667, 0.2533], ["H", 0.3333, 0.0, 0.2533], ["H", 0.1667, 0.1667, 0.2533], ["H", 0.3333, 0.5, 0.2533], ["H", 0.5, 0.8333, 0.2533], ["H", 0.5, 0.3333, 0.2533], ["H", 0.6667, 0.6667, 0.2533], ["H", 0.8333, 0.0, 0.2533], ["H", 0.6667, 0.1667, 0.2533], ["H", 0.8333, 0.5, 0.2533], ["H", 0.0, 0.8333, 0.2533], ["H", 0.0, 0.3333, 0.2533], ["Y", 0.4491, 0.2621, 0.7626], ["O", 0.333, 0.6373, 0.9656], ["O", 0.0041, 0.3777, 0.6732], ["Y", 0.6368, 0.6617, 0.6572], ["O", 0.3765, 0.56, 0.8512], ["O", 0.6542, 0.8327, 0.6241], ["O", 0.3856, 0.5822, 0.7597], ["O", 0.1741, 0.8259, 0.9635], ["N", 0.6128, 0.6723, 0.7109], ["O", 0.0943, 0.7772, 0.7747], ["Y", 0.5987, 0.7564, 0.8722], ["Y", 0.8273, 0.4802, 0.6565], ["O", 0.0178, 0.5223, 0.6252], ["N", 0.3787, 0.3028, 0.7206], ["Y", 0.2227, 0.3768, 0.7385], ["O", 0.346, 0.9821, 0.9081], ["Hf", 0.0825, 0.782, 0.8206], ["Hf", 0.2341, 0.0817, 0.7125], ["O", 0.3395, 0.156, 0.6268], ["N", 0.4523, 0.8313, 0.6745], ["O", 0.3025, 0.4991, 0.6908], ["O", 0.3992, 0.1153, 0.6851], ["Hf", 0.0351, 0.0164, 0.8606], ["O", 0.8426, 0.1588, 0.9628], ["Y", 0.995, 0.8785, 0.6557], ["Y", 0.8678, 0.3312, 0.7145], ["N", 0.1654, 0.4322, 0.8018], ["O", 0.1333, 0.5864, 0.9138], ["N", 0.9371, 0.0501, 0.8969], ["Y", 0.3238, 0.3548, 0.9413], ["N", 0.8186, 0.1568, 0.628], ["O", 0.1023, 0.9817, 0.816], ["Y", 0.1753, 0.2262, 0.8122], ["N", 0.9814, 0.3721, 0.8707], ["O", 0.2813, 0.8185, 0.8249], ["Y", 0.5307, 0.0592, 0.7152], ["O", 0.8007, 0.7496, 0.7933], ["N", 0.6643, 0.5771, 0.8563], ["Y", 0.9944, 0.9374, 0.774], ["O", 0.6414, 0.2795, 0.7322], ["Hf", 0.8607, 0.6062, 0.8685], ["O", 0.8156, 0.9237, 0.6698], ["Y", 0.2091, 0.5357, 0.6525], ["O", 0.6699, 0.8392, 0.9654], ["Y", 0.6854, 0.583, 0.9338], ["Y", 0.3215, 0.7756, 0.9346], ["Hf", 0.4267, 0.7011, 0.7094], ["N", 0.0215, 0.8151, 0.8645], ["O", 0.1969, 0.1797, 0.7671], ["Y", 0.428, 0.39, 0.8692], ["O", 0.8206, 0.5239, 0.9082], ["O", 0.4904, 0.359, 0.9131], ["Hf", 0.6377, 0.4779, 0.714], ["O", 0.0067, 0.4852, 0.9663], ["O", 0.8428, 0.6705, 0.9654], ["Y", 0.6308, 0.7261, 0.76], ["O", 0.0055, 0.0276, 0.6241], ["O", 0.1549, 0.8362, 0.625], ["N", 0.4547, 0.5166, 0.6288], ["N", 0.6095, 0.4393, 0.6707], ["Y", 0.4092, 0.9265, 0.8651], ["Hf", 0.8338, 0.1425, 0.8755], ["Y", 0.0566, 0.7305, 0.7243], ["O", 0.4279, 0.395, 0.8088], ["Y", 0.9078, 0.4002, 0.927], ["O", 0.2394, 0.1829, 0.8573], ["O", 0.1511, 0.8694, 0.686], ["O", 0.9938, 0.2414, 0.7304], ["O", 0.3395, 0.0213, 0.7436], ["O", 0.1171, 0.1297, 0.6803], ["Hf", 0.8229, 0.9827, 0.9385], ["O", 0.7407, 0.2161, 0.8042], ["Hf", 0.3753, 0.5569, 0.8068], ["O", 0.5045, 0.5029, 0.9659], ["Hf", 0.6644, 0.9848, 0.6545], ["N", 0.1574, 0.3337, 0.6286], ["O", 0.5147, 0.0022, 0.624], ["Y", 0.8601, 0.0134, 0.7161], ["N", 0.7394, 0.1161, 0.6911], ["Y", 0.1471, 0.967, 0.9349], ["O", 0.2252, 0.6711, 0.7293], ["O", 0.6985, 0.7762, 0.9129], ["Hf", 0.1967, 0.5202, 0.8807], ["Y", 0.9476, 0.3739, 0.8216], ["O", 0.4901, 0.9874, 0.9627], ["O", 0.388, 0.7461, 0.8888], ["Y", 0.7211, 0.0099, 0.809], ["Y", 0.5279, 0.17, 0.9329], ["O", 0.5109, 0.7794, 0.7986], ["O", 0.0196, 0.9293, 0.7274], ["N", 0.322, 0.1581, 0.9596], ["N", 0.8638, 0.5466, 0.7038], ["Y", 0.3279, 0.7925, 0.7697], ["O", 0.7277, 0.1758, 0.9092], ["N", 0.9906, 0.9974, 0.9607], ["N", 0.939, 0.1098, 0.8341], ["N", 0.8308, 0.6704, 0.6313], ["Y", 0.3364, 0.9504, 0.654], ["Y", 0.3698, 0.3176, 0.6618], ["O", 0.5138, 0.8701, 0.7395], ["O", 0.2692, 0.408, 0.9002], ["O", 0.6224, 0.4974, 0.7611], ["O", 0.8047, 0.9617, 0.7618], ["Y", 0.7041, 0.5361, 0.808], ["Hf", 0.9936, 0.1974, 0.6538], ["N", 0.914, 0.5679, 0.8271], ["O", 0.6787, 0.341, 0.9626], ["N", 0.6362, 0.9756, 0.8565]]}, "definitions": "The barrier for holes is the channel's valence edge less the insulator's, and that for electrons is the insulator's conduction edge less the channel's. By our own rule, the glass's valence edge passes over one filled level for every 20 anions, which in oxides usually puts it 0.2 to 0.7 eV under the highest, and with nitrogen can put it further. Its conduction edge passes over up to as many empty levels that are spread over fewer than ten atoms.", "run_times": ["r²SCAN and HSE06 on the channel's crystal (8 atoms): 8 s on 16 vCPUs (Intel Xeon).", "melt, quench and vibrations of the glass with PET-MAD, 6 runs (97 atoms): 1,109 to 1,842 s each on 4 vCPUs (AMD EPYC).", "r²SCAN relaxation of the glass in the DFT code, 6 runs (97 atoms): 119 to 697 s each on 16 vCPUs (AMD EPYC, Intel Xeon).", "levels of the glass in the DFT code, once with HSE06 and twice with dielectric-dependent PBE0, 6 runs (97 atoms): 278 to 493 s each on 16 vCPUs (AMD EPYC, Intel Xeon).", "melt and quench of the insulator on the channel with PET-MAD, 10 runs (276 atoms): 1,181 to 1,949 s each on 16 vCPUs (AMD EPYC).", "r²SCAN relaxation of the stack in the DFT code, 10 runs (372 atoms): 397 to 1,478 s each on 16 vCPUs (AMD EPYC, Intel Xeon)."]}